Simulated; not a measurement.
{"material": "A monolayer of AgScP₂Se₆, of CuInP₂S₆'s type", "series": ["Monolayers of CuInP₂S₆'s type, with X, Sc and Se: the element X changes", "Monolayers of CuInP₂S₆'s type, with Ag, X and Se: the element X changes", "Monolayers of CuInP₂S₆'s type, with Ag, Sc and X: the element X changes"], "method": "Plane-wave PAW DFT in VASP, with static nuclei and a dipole correction, for a free-standing layer. It's relaxed in r²SCAN+rVV10 at 500 eV and 6×6 k-points, and everything is relaxed again in each of r²SCAN, PBEsol and LDA. The polar form's lattice is relaxed. HSE06 gives single points on the r²SCAN+rVV10 structures, at 350 eV and 3×3 k-points. Levels are generalised Kohn–Sham ones, on the mesh and the lines of symmetry, or for HSE06 on its mesh and at the main method's edges and valleys. Spin–orbit coupling is left out unless it's named, and starts with spin were tried in r²SCAN+rVV10. The layer's type of structure is assumed, and it may never have been made in that form. The polar form is tested by shaking it and relaxing it again without symmetry, in one cell. A reversal is the same in every cell, on the polar form's lattice. Its path is a climbing-image elastic band without symmetry, by way of the lowest of several forms that lie midway between the polarities. Any other of those that lies under that band's top gets a band too, and the lowest top, to within 1%, is the barrier. It's tested for a lower way beside it, by its curvatures or, if it's a midway form, by a shake. HSE06's barrier is only the highest of its energies at the summits and wells of r²SCAN+rVV10's path, and not its own saddle's. Real layers switch by nuclei and moving walls, so the barrier gives no coercive field or Curie temperature. The FFT grids are set by hand, so that compared runs share them, and VASP warns wherever one is under its accurate size.", "definitions": "The cell is hexagonal, with 10 atoms. The polar shift is the height of the mobile ion (Cu or Ag) over the middle of the chalcogens' two planes. The potential's step is the electrostatic potential in the vacuum above less that below, and so is positive where the dipole points up. An electron's vacuum level is that much higher below than above. The polarisation is the dipole per area, which is ε₀ times the step.", "known_errors": ["Against measurements, r²SCAN+rVV10's mean absolute error, as a share of their mean, is 0.4% for lattice constants (16 values; 8% in changes between like cases, with 15 of 16 the right way; mark met); 21% for polar displacements in the types of NbOI₂ and CuInP₂S₆ (8 values, mostly too low; 33% in changes between like cases, with 5 of 5 the right way; mark missed); 5% for the metals' pairing in NbOI₂'s type (3 values, mostly too high; 16% in changes between like cases, with 3 of 3 the right way; mark met); and it's right on whether one cell is polar, antipolar or centred for 17 of 17 compounds (mark met). The marks are our own, and were set beforehand. Nearly all those measurements are of bulk crystals, and some at room temperature. They don't include the lattices of SnS, SnSe, GeS or GeSe, on which the methods differ far more.", "Polarisations and barriers weren't checked against measurements. In an early sample of these monolayers, r²SCAN+rVV10's barriers differ from the RPA's by 4.6% (4 cases, mostly above, and 8% at worst). A barrier depends steeply on the lattice. Repeats with other shakes and four times the search found no lower form, and moved the relaxed barriers by up to 0.2 meV a cell in SnS, GeSe and In₂Se₃, and 2.5 meV (0.9%) in CuInP₂S₆.", "In an early sample, Quantum ESPRESSO differs from VASP by 0.1% (2 cases, mostly below, and 0.8% at worst) in the polarisation, and 3.0% (2 cases, and 47% at worst) in the barrier. Each such percentage is the sum of the differences' sizes over the sum of the values'. A later case can differ by more than the sample's worst.", "Band edges and gaps weren't checked against measurements. These methods' gaps, HSE06's included, are usually under a free layer's quasiparticle gap."], "verdict": {"r²SCAN+rVV10": "It has no polar well of 0.1 meV a cell or more.", "r²SCAN": "It has no polar well of 0.1 meV a cell or more.", "PBEsol": "It has no polar well of 0.1 meV a cell or more.", "LDA": "It has no polar well of 0.1 meV a cell or more.", "methods_agree_on_whether_it_has_a_stable_polar_form": "yes"}, "form_relaxed_from_a_polar_start": {"r²SCAN+rVV10": {"lattice_A": [6.462], "thickness_A": 3.51, "polar_shift_A": 0.004}, "r²SCAN": {"lattice_A": [6.499], "thickness_A": 3.51, "polar_shift_A": -0.002}, "PBEsol": {"lattice_A": [6.397], "thickness_A": 3.51, "polar_shift_A": 0.0}, "LDA": {"lattice_A": [6.328], "thickness_A": 3.49, "polar_shift_A": -0.001}, "r²SCAN+rVV10_bonds_A": ["Ag: 3 Se at 2.89, 3 Se at 2.90", "Sc: 6 Se at 2.72"], "potential's_step_V": {"r²SCAN+rVV10": 0.002, "r²SCAN": 0.0, "PBEsol": 0.0, "LDA": 0.0, "HSE06": 0.002}, "gap_eV": {"r²SCAN+rVV10": 1.903, "r²SCAN": 1.946, "PBEsol": 1.552, "PBEsol with spin–orbit coupling": 1.475, "LDA": 1.467, "HSE06": 2.567}, "valence_and_conduction_edges_against_the_vacuum_above_eV": {"r²SCAN+rVV10": [-5.928, -4.025], "r²SCAN": [-5.957, -4.01], "PBEsol": [-5.614, -4.062], "PBEsol with spin–orbit coupling": [-5.574, -4.098], "LDA": [-5.745, -4.278], "HSE06": [-6.311, -3.743]}, "their_places": {"r²SCAN+rVV10": ["M", "K"], "PBEsol with spin–orbit coupling": ["Γ", "K"], "HSE06": ["M", "K"]}}, "other_forms'_energies_on_that_lattice_meV_per_cell": {"with no polar shift": {"r²SCAN+rVV10": 0.0, "r²SCAN": -0.03, "PBEsol": 0.0, "LDA": 0.0}}, "other_forms'_energies_on_their_own_lattices_meV_per_cell": {"with no polar shift": {"r²SCAN+rVV10": 0.0, "r²SCAN": -0.03, "PBEsol": 0.0, "LDA": 0.0}}, "other_forms_in_larger_cells": {"search": "The learned potential PET-MAD relaxed 96 shaken starts in cells of 1×1, 2×1 and 1×2, on the polar form's lattice. It found no other form lower than 10 meV an atom above the polar one."}, "r²SCAN+rVV10_structure_relaxed_from_a_polar_start": {"cell_A": [[5.5964, -3.2311, 0.0], [5.5964, 3.2311, 0.0], [0.0, 0.0, 18.0]], "fractional_positions": {"Ag": "0.3333 0.3333 0.5002", "Sc": "0.6667 0.6667 0.5000", "P": "0.0000 0.0000 0.5621; 0.0000 0.0000 0.4379", "Se": "0.9756 0.3358 0.5976; 0.6885 0.3357 0.4024; 0.6886 0.9756 0.5976; 0.9758 0.6885 0.4024; 0.3358 0.6886 0.5976; 0.3357 0.9758 0.4024"}}, "run_times": ["r²SCAN+rVV10 relaxation in VASP, 3 runs (10 atoms): 324 to 1,853 s each on 16 vCPUs (AMD EPYC).", "r²SCAN+rVV10 single point and bands in VASP (10 atoms): 231 s on 32 vCPUs (AMD EPYC).", "r²SCAN+rVV10 relaxation in VASP, 2 runs (10 atoms): 213 to 258 s each on 8 vCPUs (AMD EPYC).", "r²SCAN+rVV10 relaxation in VASP (10 atoms): 1,118 s on 32 vCPUs (AMD EPYC).", "r²SCAN relaxation in VASP (10 atoms): 1,658 s on 16 vCPUs (AMD EPYC).", "r²SCAN single point and bands in VASP (10 atoms): 161 s on 32 vCPUs (Intel Xeon).", "r²SCAN relaxation in VASP, 2 runs (10 atoms): 127 to 129 s each on 8 vCPUs (AMD EPYC).", "r²SCAN relaxation in VASP (10 atoms): 900 s on 32 vCPUs (AMD EPYC).", "PBEsol relaxation in VASP, 3 runs (10 atoms): 62 to 1,281 s each on 8 vCPUs (AMD EPYC, Intel Xeon).", "PBEsol single point and bands in VASP (10 atoms): 103 s on 16 vCPUs (AMD EPYC).", "PBEsol single point and bands with spin–orbit coupling in VASP (10 atoms): 631 s on 32 vCPUs (AMD EPYC).", "PBEsol relaxation in VASP (10 atoms): 718 s on 16 vCPUs (AMD EPYC).", "LDA relaxation in VASP, 3 runs (10 atoms): 45 to 1,134 s each on 8 vCPUs (AMD EPYC, Intel Xeon).", "LDA single point and bands in VASP (10 atoms): 130 s on 16 vCPUs (AMD EPYC).", "LDA relaxation in VASP (10 atoms): 764 s on 16 vCPUs (AMD EPYC).", "HSE06 single point in VASP (10 atoms): 220 s on 32 vCPUs (AMD EPYC).", "r²SCAN+rVV10 single points with spin in VASP (10 atoms): 492 s on 16 vCPUs (AMD EPYC).", "a search for other forms with the learned potential PET-MAD (20 atoms): 136 s on 16 vCPUs (AMD EPYC)."]}